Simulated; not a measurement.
{"formula": "SrZrO3", "space_group": "I4/mcm", "property": "electronic permittivity and Born charges", "method": {"name": "HSE06 perturbation theory, with the ions held, on the structure from r²SCAN", "program": "dft", "known_error": "In our tests of HSE06 on 19 crystals without moments, the electronic permittivity was typically 2% from the measured one, and at worst 35% too low."}, "notes": ["The indices and the reflectance, at normal incidence, hold well below the gap and above the vibrations, and the polarisability is by Clausius and Mossotti's relation. A single permittivity is a mean over directions, and the single index and the reflectance follow from the mean electronic permittivity. The principal indices are listed lowest first, and the birefringence is their spread.", "Tensors have x along a and y in the plane of a and b, and a Born tensor is that of the atom at its site's listed position, with a row for each direction of the field. An element's sites are numbered in the structure's order.", "The remaining notes are on the crystal's structure and ground state.", "A real form can lie above another if it is made at high pressure or temperature. DFT can also misrank two forms, as r²SCAN puts rutile above anatase, and hcp Co above bcc.", "The gap in r²SCAN is typically 20 to 30% too narrow, by our tests."], "caution": "Some of these results are doubtful; see the notes after them.", "structure": {"cell": {"a": 5.771, "c": 8.358}, "sites": [["Sr", "4b", 0, 0.5, 0.25], ["Zr", "4c", 0, 0, 0], ["O", "4a", 0, 0, 0.25], ["O", "8h", 0.192, 0.692, 0]], "relaxed_in": "r²SCAN", "starting_structure": "a calculated one from the Materials Project"}, "values": {"electronic_permittivity": 4.02, "refractive_index": 2.01, "principal_refractive_indices": [1.996, 1.996, 2.023], "birefringence": 0.026, "reflectance_below_the_gap": 0.112, "electronic_polarisability_Å3_per_formula_unit": 8.34, "electronic_permittivity_tensor": [[3.99, 0, 0], [0, 3.99, 0], [0, 0, 4.09]], "born_charges_e": [{"site": "Sr", "mean": 2.5, "tensor": [[2.4, 0, 0], [0, 2.4, 0], [0, 0, 2.69]]}, {"site": "Zr", "mean": 5.74, "tensor": [[5.72, -0.41, 0], [0.41, 5.72, 0], [0, 0, 5.79]]}, {"site": "O1", "mean": -2.74, "tensor": [[-1.8, 0, 0], [0, -1.8, 0], [0, 0, -4.62]]}, {"site": "O2", "mean": -2.75, "tensor": [[-3.16, 1.3, 0], [1.3, -3.16, 0], [0, 0, -1.93]]}]}, "ground_state": {"method": "r²SCAN", "program": "dft", "energy_above_hull_meV_per_atom": 10, "magnetic_order": "none"}, "notes_on_the_results": {"notes": ["The structure's stability wasn't tested in HSE06. In r²SCAN a vibration at Γ is imaginary, at 84i cm⁻¹.", "The remaining notes are on the crystal's structure and ground state.", "The crystal lies 10 meV per atom above another structure of this formula, a measured one (COD 1528398) in space group Pnma."]}, "run_times": {"this_property": ["HSE06 single point (10 atoms, 16 k-points): 12 s on 16 vCPUs (AMD EPYC).", "HSE06 DFPT permittivity and Born charges with their ground state (10 atoms, 16 k-points): 43 s on 16 vCPUs (AMD EPYC).", "HSE06 DFPT permittivity and Born charges with their ground state (10 atoms, 75 k-points, 144-point k-mesh for the field's response in a reduced basis, 2×2×2 k-mesh for the exact exchange in that response): 33 min on 32 vCPUs (Intel Xeon).", "Together these used 18 vCPU-hours."]}}